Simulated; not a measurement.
{"formula": "La4Sb3Se", "space_group": "P2/c", "property": "plasma frequency and Fermi velocity", "method": {"name": "r²SCAN+rVV10", "program": "The DFT code and BoltzTraP2 26.3.1", "known_error": "In our tests on 28 metals, its plasma frequencies missed the measured ones by 13% in the median and were mostly too high, most of all in the magnets Fe and FeSn, at 1.7 and 2.6 times the measured."}, "notes": ["BoltzTraP2 interpolated the bands from 126 irreducible k-points. The sums over the Fermi surface are at 300 K, without spin–orbit coupling. The plasma frequency is Drude's, unscreened. All electrons are taken to have one mean free path λ, which isn't calculated. Correlations that make electrons heavier are left out."], "structure": {"cell": {"a": 7.86, "b": 9.09, "c": 7.871, "beta": 109.43}, "sites": [["La", "4g", 0.2517, 0.1276, 0.003], ["La", "4g", 0.2547, 0.3777, 0.4992], ["Sb", "2e", 0, 0.1264, 0.25], ["Sb", "2e", 0, 0.6238, 0.25], ["Sb", "2f", 0.5, 0.8733, 0.25], ["Se", "2f", 0.5, 0.377, 0.25]], "relaxed_in": "r²SCAN+rVV10", "starting_structure": "a calculated one from the Alexandria database"}, "values": {"plasma_frequency_eV": 3.05, "rms_fermi_velocity_1e5_m_per_s": 6.38, "resistivity_times_mean_free_path_1e-16_ohm_m2": 34.4, "lowest_plasma_frequency_eV": 2.97, "highest_plasma_frequency_eV": 3.14, "resistivity_times_mean_free_path_along_best_axis_1e-16_ohm_m2": 32.6, "resistivity_times_mean_free_path_along_worst_axis_1e-16_ohm_m2": 36.6}, "ground_state": {"method": "r²SCAN+rVV10", "program": "dft", "energy_above_hull_meV_per_atom": 2, "magnetic_order": "none"}, "notes_on_the_results": {"notes": ["The plasma frequency is 3.14 eV along [101], 3.03 along [10−1] and 2.97 along b, with a root mean square of 3.05. On their own k-mesh, these sums have 0.29 states per eV and atom at the Fermi level.", "The resistivity times λ is 32.6 × 10⁻¹⁶ Ω m² along [101], 34.2 along [10−1] and 36.6 along b, with a harmonic mean of 34.4."]}, "run_times": {"this_property": ["r²SCAN+rVV10 single point with band energies, 3 runs (16 atoms, 90 k-points): from 25 s (bands at 50 k-points) to 65 s (bands at 320 k-points) on 16 vCPUs (AMD EPYC), summing to 2.1 min.", "BoltzTraP2, band interpolation and Boltzmann transport, 2 runs (16 atoms): 3 s (4 bands, 50 irreducible k-points) and 3 s (5 bands, 126 irreducible k-points) on 4 vCPUs (AMD EPYC).", "Together these used 35 vCPU-minutes."]}}